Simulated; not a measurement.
{"formula": "Mg2Ni3Ga4", "space_group": "Fmmm", "property": "relaxed structure and formation energy", "method": {"name": "r²SCAN", "program": "dft", "known_error": "On alloys and other crystals with few anions or none in our tests, it missed measured formation enthalpies by 0.05 eV per atom and volumes by 1.5% on average. Its competing phases and elements may have used any of our builds. Put on one zero, their energies agreed within 0.13 meV per atom in nine of ten, but about one magnetic run in fifty ended in another state."}, "notes": ["A learned potential took the relaxation's first steps, and DFT finished it. No distortion of lower symmetry was looked for, except any that an order of spins or orbitals brings, so the crystal may be unstable against one.", "The hull is built from a list of measured and predicted phases of these elements, in the same method. Most of those were relaxed by a learned potential and then loosely by DFT, which in a few left the potential's cell as it was.", "In our tests the cohesive energies of 22 transition metals missed by 0.4 eV per atom on average, and a compound carries its elements' errors in proportion.", "The states at the Fermi level are averaged over about 0.1 eV.", "A label such as Ni1 counts that element's sites, in the structure's order.", "The formation energy is relative to hcp Mg, ferromagnetic fcc Ni and α-Ga.", "Our list of phases has no other structure of this formula, so none was compared."], "caution": "Some of these results are doubtful; see the notes after them.", "values": {"formation_energy_eV_per_atom": -0.301, "energy_above_hull_meV_per_atom": 84, "cohesive_energy_eV_per_atom": 3.49, "band_gap_eV": 0.0, "states_at_fermi_level_per_eV_per_atom": 0.51, "unenhanced_sommerfeld_coefficient_mJ_per_K2_per_mol_of_atoms": 1.2, "density_g_per_cm3": 6.33, "volume_Å3_per_atom": 14.67, "magnetic_order": "ferromagnetic", "kind_of_order_is_decided_in_this_method": false, "net_moment_μB_per_formula_unit": 0.19, "dimensions_of_bonding": 3, "is_polar": false, "nearest_neighbours_Å": {"Ni–Ga": 2.41, "Mg–Mg": 2.79}, "neighbours": {"Mg": "1 Mg at 2.79 Å, 6 Ni (4 at 2.85 and 2 at 2.92 Å) and 8 Ga (2 at 2.89, 4 at 2.98 and 2 at 3.06 Å)", "Ni1": "4 Ga at 2.41 Å, 4 Ni at 2.48 Å and 4 Mg at 2.92 Å [icosahedron]", "Ni2": "4 Ga at 2.44 Å, 4 Ni (2 at 2.48 and 2 at 2.57 Å) and 4 Mg at 2.85 Å [icosahedron]", "Ga": "3 Ni (1 at 2.41 and 2 at 2.44 Å), 4 Ga (1 at 2.58, 1 at 2.84 and 2 at 2.93 Å) and 4 Mg (1 at 2.89, 2 at 2.98 and 1 at 3.06 Å)"}, "lowest_mixture_of_other_formulas": [{"formula": "Mg2Ni2Ga3", "space_group": "C2/m", "share_of_atoms": 0.389, "formation_energy_eV_per_atom": -0.358, "structure_is_from": "OQMD"}, {"formula": "MgNiGa", "space_group": "Cmcm", "share_of_atoms": 0.333, "formation_energy_eV_per_atom": -0.383, "structure_is_from": "our own calculations"}, {"formula": "Ni2Ga3", "space_group": "P-3m1", "share_of_atoms": 0.278, "formation_energy_eV_per_atom": -0.426, "structure_is_from": "the Materials Project"}], "energy_above_that_mixture_meV_per_atom": 84}, "structure": {"cell": {"a": 5.132, "b": 8.508, "c": 12.097}, "sites": [["Mg", "8i", 0, 0, 0.3846], ["Ni", "4a", 0, 0, 0], ["Ni", "8e", 0.25, 0.25, 0], ["Ga", "16m", 0, 0.1671, 0.1609]], "relaxed_in": "r²SCAN", "before_relaxation": {"source": "a calculated one from the Alexandria database", "space_group": "Fmmm", "cell": {"a": 5.217, "b": 8.601, "c": 12.19}, "sites": [["Mg", "8i", 0, 0, 0.3848], ["Ni", "4a", 0, 0, 0], ["Ni", "8e", 0.25, 0.25, 0], ["Ga", "16m", 0, 0.1656, 0.1621]]}}, "notes_on_the_results": {"notes": ["The magnetic order is undecided, since the lowest states are too close to rank with confidence. DFT often gives a metal weak moments that the real one lacks, so this one's may not be real."]}, "run_times": {"relaxation_and_ground_state": ["The learned potential PET-OMat, first guess at the structure, which DFT may not use (9 atoms): 8 s on 4 vCPUs (AMD EPYC).", "r²SCAN single point, 10 runs (9 atoms): from 8 s (245 k-points, light settings) to 24 s (245 k-points, spin-polarised, light settings) on 4 vCPUs, summing to 2.7 min.", "r²SCAN single point, 5 runs (spin-polarised): from 10 s (18 atoms, 120 k-points, light settings) to 19 s (18 atoms, 128 k-points, light settings) on 16 vCPUs (AMD EPYC), summing to 69 s.", "r²SCAN relaxation (9 atoms, 300 k-points, spin-polarised, 5 steps): 15 s on 16 vCPUs (AMD EPYC).", "r²SCAN single point with band energies (9 atoms, 672 k-points, bands at 273 k-points, spin-polarised): 28 s on 16 vCPUs (AMD EPYC).", "Together these used 41 vCPU-minutes."]}}